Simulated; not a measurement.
{"formula": "BaGa2Te2S2", "space_group": "Cccm", "property": "spin–orbit splittings at the band edges", "method": {"name": "r²SCAN with spin–orbit coupling", "program": "dft", "known_error": "In our tests on 11 semiconductors with no atom heavier than tellurium, r²SCAN's split-off energies were typically 5% under the measured ones (in Carrier and Wei, arXiv:cond-mat/0403409), while its gaps are usually too narrow, and its spin splittings have had only one test against measurement (Sakano et al., arXiv:1205.3005)."}, "notes": ["The bands, and so the gap, were made self-consistent with spin–orbit coupling, with no atom moved.", "The crystal has an inversion, which with time reversal keeps every level twofold, so no band's spins are split.", "Coordinates of k are in the reciprocal axes of the conventional cell.", "The remaining notes are on the crystal's structure and ground state.", "The gap in r²SCAN+rVV10 is typically 20 to 30% too narrow, by our tests."], "structure": {"cell": {"a": 6.458, "b": 11.699, "c": 11.446}, "sites": [["Ba", "4a", 0, 0, 0.25], ["Ga", "8l", 0.0193, 0.2616, 0], ["Te", "8k", 0.25, 0.25, 0.3288], ["S", "8l", 0.2288, 0.1003, 0]], "relaxed_in": "r²SCAN+rVV10", "starting_structure": "a calculated one, made by putting other elements into a structure from the Materials Project or the Crystallography Open Database and relaxing it with the learned potential PET-OMat"}, "values": {"r²SCAN_gap_without_the_coupling_eV": 1.63, "r²SCAN_gap_with_the_coupling_eV": 1.57, "valence_top_at": "Γ", "conduction_bottom_at": "zone-boundary point k = (0, 1, 0)", "valence_spin_splitting_meV": 0, "valence_spin_splitting_coefficient_α_eV_Å": 0, "conduction_spin_splitting_meV": 0, "conduction_spin_splitting_coefficient_α_eV_Å": 0}, "ground_state": {"method": "r²SCAN+rVV10", "program": "dft", "energy_above_hull_meV_per_atom": 49, "magnetic_order": "none"}, "notes_on_the_results": {"notes": ["Without the coupling, neither edge is a threefold level that lies clear of the other bands, so no split-off energy is given."]}, "run_times": {"this_property": ["r²SCAN single point, 2 runs (14 atoms): 31 s (24 k-points) and 92 s (108 k-points) on 4 vCPUs (AMD EPYC).", "r²SCAN single point with band energies (14 atoms, 24 k-points, bands at 50 k-points): 12 s on 16 vCPUs (AMD EPYC).", "r²SCAN single point with band energies, 2 runs (14 atoms, 24 k-points): 47 s (bands at 6 k-points) and 90 s (bands at 23 k-points) on 4 vCPUs (AMD EPYC).", "r²SCAN+SOC single point with band energies (14 atoms, 24 k-points, with a search for the band edges over many further k-points): 34 s on 16 vCPUs (AMD EPYC).", "Together these used 30 vCPU-minutes."]}}